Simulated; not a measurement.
{"formula": "CdSnP2", "space_group": "I-42d", "property": "point defect", "of": {"defect": "P on Cd's site"}, "method": {"name": "HSE06 supercell at one k-point, with the atoms held where r²SCAN+rVV10 left them after a search in PBEsol, and corrected for its size", "program": "VASP 6.6.1, with our DFT code for the band gap and the permittivities, and pydefect 0.10.1 for the correction", "known_error": "This sort of defect wasn't checked systematically, but donors' levels deeper than 0.1 eV were 0.3 eV from measured ones on average, and anion vacancies' 0.5 eV."}, "notes": ["Charges from +3 to −1 were calculated, in a supercell of 48 atoms whose images lie 11.0 Å apart. There, at one mean-value k-point, away from Γ, VASP relaxed 16 defect structures with PBEsol, and then, with r²SCAN+rVV10, the best at each charge that the defect held. A relaxation stops, often at its first step in the second functional, once it is predicted to gain under 4 meV more in the first or 8 meV in the second, and that gain is counted. One that runs out of steps may have up to 50 meV left. The size correction (after Kumagai and Oba) uses a static permittivity of 13.2 to 13.4 by axis."], "caution": "Some of these results are doubtful; see the notes after them.", "structure": {"cell": {"a": 5.91, "c": 11.553}, "sites": [["Cd", "4a", 0, 0, 0], ["Sn", "4b", 0, 0, 0.5], ["P", "8d", 0.2571, 0.25, 0.125]], "relaxed_in": "r²SCAN+rVV10", "starting_structure": "a calculated one from the Materials Project"}, "values": {"host_band_gap_eV": 1.2, "stable_charges": [3, 2, 1, 0], "transition_levels": [{"charges": "+3/+2", "above_valence_band_eV": 0.14, "below_conduction_band_eV": 1.06}, {"charges": "+2/+1", "above_valence_band_eV": 0.32, "below_conduction_band_eV": 0.88}, {"charges": "+1/0", "above_valence_band_eV": 1.16, "below_conduction_band_eV": 0.04}]}, "ground_state": {"method": "r²SCAN+rVV10", "program": "our DFT code", "energy_above_hull_meV_per_atom": 0, "magnetic_order": "none"}, "notes_on_the_results": {"notes": ["VASP then ran HSE06 on five of the defect's structures and on the perfect cell, with the atoms held. Those are the states that were stable in r²SCAN or might become so, and the hybrid hasn't tested any other charge. The valence-band top is the perfect cell's highest level, moved by r²SCAN's step from its k-point to the true top, and the gap of 1.2 eV is HSE06's by our DFT code. These values leave out spin–orbit coupling, which hardly changes the ground state's gap.", "As the Fermi level rises through the gap, the defect's charge goes from +3 to +2, then +1, then 0. (+3/+2) lies 0.14 eV above the valence-band top and 1.06 eV below the conduction-band bottom. (+2/+1) lies 0.32 eV above the valence-band top and 0.88 eV below the conduction-band bottom. (+1/0) lies 1.16 eV above the valence-band top and 0.04 eV below the conduction-band bottom. No negative state was found to be stable in the gap (though the crossing (0/−1) lies only 0.02 eV inside the conduction band).", "Counting from the valence-band top, the study from r²SCAN+rVV10's energies, in the same gap, has (+3/+2) at 0.05 eV; (+2/+1) at 0.27 eV; (+1/0) at 1.02 eV; (0/−1) at 1.15 eV.", "At a charge of +3, it has 4 P at 2.29 Å, where Cd had 4 P at 2.56 Å. At a charge of +2, with one unpaired electron and 60% of the atoms' spin on three P, it has 4 P at 2.29 to 2.46 Å, where Cd had 4 P at 2.56 Å. At a charge of +1, it has 4 P at 2.30 to 2.55 Å, where Cd had 4 P at 2.56 Å. At a charge of 0, with one unpaired electron and 50% of the atoms' spin on two P, it has 4 P at 2.28 to 2.52 Å, where Cd had 4 P at 2.56 Å, and lies 0.4 Å off the site.", "That near the valence-band top, and at so high a charge, (+3/+2) may not lie in the gap at all, given the error of the correction for the cell's size.", "Places off the site weren't searched at a charge of +3, and so small an ion may lie lower at one. Only the nearest neighbours are listed, so longer bonds may be left out.", "The charge +2 is stable by only 0.09 eV, which is within this method's error, so it may not be stable at all.", "The remaining notes are on the crystal's structure and ground state.", "At its size, the gap in r²SCAN+rVV10 is typically 20 to 40% too narrow, by our tests, and can be under half the real one."]}, "run_times": {"this_property": ["Our DFT code, r²SCAN single point, 2 runs (8 atoms): 8 s (75 k-points) and 13 s (200 k-points) on 4 vCPUs (AMD EPYC).", "Our DFT code, r²SCAN single point with band energies, 3 runs (8 atoms): from 8 s (5×5×5 k-mesh, bands at 4 k-points) to 20 s (147 k-points, bands at 70 k-points) on 4 vCPUs (AMD EPYC), summing to 37 s.", "Our DFT code, HSE06 single point (8 atoms, 75 k-points): 27 s on 16 vCPUs (AMD EPYC).", "Our DFT code, r²SCAN DFPT Γ-point phonons, permittivity and Born charges with their ground state (8 atoms, 147 k-points, 147-point k-mesh for the density and further k-points of its own for the field's response): 46 s on 16 vCPUs (AMD EPYC).", "pydefect, finite-size charge corrections, 21 runs: 2 to 3 s each on 4 vCPUs (AMD EPYC), summing to 48 s.", "Its runs, timed or not, include those on the perfect crystal, and the semilocal search for the defect's structures."]}}